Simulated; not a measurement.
{"formula": "Rb2SnBr6", "space_group": "Fm-3m", "property": "relaxed structure and ground state", "method": {"name": "r²SCAN", "program": "ABINIT 10.8.3", "in_general": "The crystal is relaxed with density functional theory in ABINIT, a plane-wave PAW code, using r²SCAN, a meta-GGA functional, with spin. DFT starts from a learned potential's guess (PET-MAD or PET-OMat) where that lies near the starting structure, and from the starting structure too where the guess goes far. A few collinear magnetic orders are tried wherever a moment survives, and the relaxation keeps the starting symmetry unless such an order lowers it. All this is at 0 K, for perfectly ordered crystals, without zero-point energy, spin–orbit coupling, a Hubbard U or long-range dispersion forces. ABINIT's PAW files are the JTH set, which was made with PBE."}, "structure": {"cell": {"a": 10.769}, "sites": [["Rb", "8c", 0.25, 0.25, 0.25], ["Sn", "4a", 0, 0, 0], ["Br", "24e", 0.2434, 0, 0]], "relaxed_in": "r²SCAN", "starting_structure": "a calculated one from the Materials Project", "before_relaxation": {"space_group": "Fm-3m", "cell": {"a": 10.782}, "sites": [["Rb", "8c", 0.25, 0.25, 0.25], ["Sn", "4a", 0, 0, 0], ["Br", "24e", 0.2432, 0, 0]]}}, "values": {"volume_Å3_per_atom": 34.69, "density_g_per_cm3": 4.09, "formation_energy_eV_per_atom": -1.396, "band_gap_eV": 1.69, "least_direct_gap_eV": 1.69, "magnetic_order": "none"}, "notes_on_the_results": {"notes": ["Relaxed Rb₂SnBr₆: space group Fm-3m, 9 atoms in the primitive cell, 34.69 Å³ per atom, 4.09 g/cm³", "Neighbours: Rb has 12 Br at 3.81 Å [RbBr₁₂ cuboctahedron]. Sn has 6 Br at 2.62 Å [SnBr₆ octahedron]. Br has 1 Sn at 2.62 Å and 4 Rb at 3.81 Å.", "Formation energy: −1.396 eV per atom, from bcc Rb (space group Im-3m), grey Sn (space group Fd-3m) and solid Br₂ (space group Cmce).", "Magnetism: no moments survive from a start with parallel spins.", "Band gap (r²SCAN): 1.69 eV, direct, at Γ."]}, "run_times": {"this_calculation": ["ABINIT, r²SCAN single point, 2 runs (9 atoms): 90 s (16 k-points, spin-polarised, light settings) and 1.9 min (4×4×4 k-mesh) on 16 vCPUs (Intel Xeon).", "The learned potential PET-OMat, finite-difference Hessian to precondition DFT's relaxation (9 atoms): 7 s on 4 vCPUs (AMD EPYC).", "ABINIT, r²SCAN relaxation (9 atoms, 16 k-points, 3 steps): 4.5 min on 16 vCPUs (Intel Xeon).", "ABINIT, r²SCAN single point with band energies (9 atoms, 3×3×3 k-mesh, bands at 22 k-points): 2.2 min on 16 vCPUs (Intel Xeon).", "Together these used 2.7 vCPU-hours."]}}